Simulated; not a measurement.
{"formula": "Y(TeO3)F", "space_group": "P2_1/m", "property": "spin–orbit splittings at the band edges", "method": {"name": "r²SCAN with spin–orbit coupling", "program": "dft", "known_error": "In our tests on 11 semiconductors with no atom heavier than tellurium, r²SCAN's split-off energies were typically 5% under the measured ones (in Carrier and Wei, arXiv:cond-mat/0403409), while its gaps are usually too narrow, and its spin splittings have had only one test against measurement (Sakano et al., arXiv:1205.3005)."}, "notes": ["The bands, and so the gap, were made self-consistent with spin–orbit coupling, with no atom moved.", "The crystal has an inversion, which with time reversal keeps every level twofold, so no band's spins are split.", "Coordinates of k are in the reciprocal axes of the conventional cell.", "The remaining notes are on the crystal's structure and ground state.", "The gap in r²SCAN is typically 20 to 30% too narrow, by our tests."], "structure": {"cell": {"a": 4.41, "b": 7.089, "c": 6.786, "beta": 93.32}, "sites": [["Y", "2e", 0.0398, 0.25, 0.1215], ["Te", "2e", 0.79, 0.25, 0.6444], ["O", "2e", 0.0749, 0.25, 0.4563], ["O", "4f", 0.0482, 0.5681, 0.1777], ["F", "2e", 0.5379, 0.25, 0.126]], "relaxed_in": "r²SCAN", "starting_structure": "a calculated one, made by putting other elements into a structure from the Materials Project or the Crystallography Open Database and relaxing it with the learned potential PET-OMat"}, "values": {"r²SCAN_gap_without_the_coupling_eV": 3.63, "r²SCAN_gap_with_the_coupling_eV": 3.62, "valence_top_at": "near k = (0.5, 0.25, 0)", "conduction_bottom_at": "zone-boundary point k = (0.5, 0, −0.5)", "valence_spin_splitting_meV": 0, "valence_spin_splitting_coefficient_α_eV_Å": 0, "conduction_spin_splitting_meV": 0, "conduction_spin_splitting_coefficient_α_eV_Å": 0}, "ground_state": {"method": "r²SCAN", "program": "dft", "energy_above_hull_meV_per_atom": 26, "magnetic_order": "none"}, "notes_on_the_results": {"notes": ["Without the coupling, neither edge is a threefold level that lies clear of the other bands, so no split-off energy is given."]}, "run_times": {"this_property": ["r²SCAN+SOC single point with band energies (12 atoms, 48 k-points, with a search for the band edges over many further k-points): 13 s on 16 vCPUs (AMD EPYC)."]}}